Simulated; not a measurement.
{"formula": "Y4N3", "space_group": "Pm-3m", "property": "relaxed structure and formation energy", "method": {"name": "r²SCAN", "program": "dft", "known_error": "On compounds other than oxides and halides in our tests, it missed measured formation enthalpies by 0.06 eV per atom and volumes by 1.6% on average. Its competing phases and elements may have used any of our builds. Put on one zero, their energies agreed within 0.13 meV per atom in nine of ten, but about one magnetic run in fifty ended in another state."}, "notes": ["A learned potential took the relaxation's first steps, and DFT finished it. No distortion of lower symmetry was looked for, except any that an order of spins or orbitals brings, so the crystal may be unstable against one.", "The hull is built from a list of measured and predicted phases of these elements, in the same method. Most of those were relaxed by a learned potential and then loosely by DFT, which in a few left the potential's cell as it was.", "In our tests the cohesive energies of 22 transition metals missed by 0.4 eV per atom on average, and a compound carries its elements' errors in proportion.", "The states at the Fermi level are averaged over about 0.1 eV.", "A label such as Y1 counts that element's sites, in the structure's order.", "The formation energy is relative to hcp Y (ferromagnetic in r²SCAN, unlike the real metal; the moments lower that metal by about 40 meV per Y atom) and N₂ molecules."], "structure": {"cell": {"a": 4.899}, "sites": [["Y", "1a", 0, 0, 0], ["Y", "3c", 0, 0.5, 0.5], ["N", "3d", 0.5, 0, 0]], "relaxed_in": "r²SCAN", "before_relaxation": {"source": "a calculated one from the Alexandria database", "space_group": "Pm-3m", "cell": {"a": 4.922}, "sites": [["Y", "1a", 0, 0, 0], ["Y", "3c", 0, 0.5, 0.5], ["N", "3d", 0.5, 0, 0]]}}, "values": {"formation_energy_eV_per_atom": -1.585, "energy_above_hull_meV_per_atom": 94, "cohesive_energy_eV_per_atom": 5.99, "band_gap_eV": 0.0, "states_at_fermi_level_per_eV_per_atom": 0.36, "unenhanced_sommerfeld_coefficient_mJ_per_K2_per_mol_of_atoms": 0.85, "density_g_per_cm3": 5.62, "volume_Å3_per_atom": 16.8, "magnetic_order": "none", "dimensions_of_bonding": 3, "is_polar": false, "nearest_neighbours_Å": {"Y–N": 2.45}, "neighbours": {"Y1": "6 N at 2.45 Å and 12 Y at 3.46 Å [YN₆ octahedron]", "Y2": "4 N at 2.45 Å and 12 Y at 3.46 Å", "N": "6 Y at 2.45 Å"}, "lowest_mixture_of_other_formulas": [{"formula": "YN", "space_group": "Fm-3m", "share_of_atoms": 0.857, "formation_energy_eV_per_atom": -1.959, "structure_is_from": "the Materials Project"}, {"formula": "Y", "share_of_atoms": 0.143}], "energy_above_that_mixture_meV_per_atom": 94}, "notes_on_the_results": {"notes": ["Through its 6 N, Y1 shares edges with 12 Y, and corners with 6 Y (Y–N–Y 180°). Through its 4 N, Y2 shares edges with 4 Y, and corners with 12 Y (Y–N–Y 90 to 180°).", "Another structure of this formula, one from Alexandria in space group I4/mmm, lies 25 meV per atom below the crystal. That structure has a formation energy of −1.611 eV per atom and 17.0 Å³ per atom, and is listed with 7 atoms in its primitive cell. On its own mesh of k-points, that structure's gap is zero in r²SCAN.", "No lower state came from starting with parallel spins."]}, "run_times": {"relaxation_and_ground_state": ["The learned potential PET-MAD, first guess at the structure, which DFT may not use (7 atoms): 11 s on 4 vCPUs (AMD EPYC).", "r²SCAN single point, 5 runs (7 atoms): from 5 s (7×7×7 k-mesh, light settings) to 7 s (686 k-points) on 4 vCPUs (AMD EPYC), summing to 31 s.", "r²SCAN relaxation (7 atoms, 500 k-points, 4 steps): 10 s on 4 vCPUs (AMD EPYC).", "r²SCAN single point with band energies (7 atoms, 500 k-points, bands at 85 k-points): 8 s on 4 vCPUs (AMD EPYC).", "Together these used 4.0 vCPU-minutes."]}}